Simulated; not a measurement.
{"formula": "SrH2", "space_group": "Pnma", "property": "relaxed structure and ground state", "method": {"name": "SCAN", "program": "VASP 6.6.1", "in_general": "The crystal is relaxed with density functional theory in VASP, a plane-wave PAW code, using SCAN, a meta-GGA functional, with spin. DFT starts from a learned potential's guess (PET-MAD or PET-OMat) where that lies near the starting structure, and from the starting structure too where the guess goes far. A few collinear magnetic orders are tried wherever a moment survives, and the relaxation keeps the starting symmetry unless such an order lowers it. All this is at 0 K, for perfectly ordered crystals, without zero-point energy, spin–orbit coupling, a Hubbard U or long-range dispersion forces. VASP gives the energies, forces and stresses, and our own optimiser moves the atoms and the cell, with the stress corrected for the finite cutoff."}, "values": {"volume_Å3_per_atom": 14.54, "density_g_per_cm3": 3.41, "formation_energy_eV_per_atom": -0.654, "band_gap_eV": 3.57, "least_direct_gap_eV": 4.33, "magnetic_order": "none"}, "structure": {"cell": {"a": 6.298, "b": 3.813, "c": 7.267}, "sites": [["Sr", "4c", 0.2398, 0.25, 0.1122], ["H", "4c", 0.3546, 0.25, 0.4279], ["H", "4c", 0.4731, 0.25, 0.822]], "relaxed_in": "SCAN", "starting_structure": "a measured one, of the deuterated compound, from the Crystallography Open Database", "before_relaxation": {"space_group": "Pnma", "cell": {"a": 6.361, "b": 3.857, "c": 7.303}, "sites": [["Sr", "4c", 0.2393, 0.25, 0.1105], ["H", "4c", 0.37, 0.25, 0.42], ["H", "4c", 0.45, 0.25, 0.83]]}}, "measured": ["Measured at 293 K: a = 6.361 Å, b = 3.857 Å and c = 7.303 Å (European Journal of Solid State and Inorganic Chemistry 33, 453, 1996; COD 4030810). That crystal had deuterium in place of hydrogen. The relaxed volume is 2.6% smaller. In the measured cell, the relaxed fractional coordinates put every atom but H within 0.02 Å of its measured place, and every H within 0.16 Å."], "notes_on_the_results": {"notes": ["Relaxed SrH₂: space group Pnma, 12 atoms in the primitive cell, 14.54 Å³ per atom, 3.41 g/cm³", "Neighbours: Sr has 9 H at 2.40 to 2.79 Å. H1 has 4 Sr (2 at 2.40, 1 at 2.41 and 1 at 2.44 Å). H2 has 5 Sr (1 at 2.57, 2 at 2.67 and 2 at 2.79 Å). The shortest Sr–Sr distance is 3.73 Å.", "DFT ends in this structure both from the starting structure and from a learned potential's guess.", "Formation energy: −0.654 eV per atom, from fcc Sr (space group Fm-3m, ferromagnetic in SCAN, unlike the real metal) and H₂ molecules.", "Magnetism: no moments survive from a start with parallel spins.", "Band gap (SCAN): 3.57 eV, indirect, from Γ to a point near k = (0.46, 0.37, 0). The least direct gap is 4.33 eV, at a point near k = (0, 0, 0.28). Here k is in the reciprocal axes of the conventional cell."]}, "run_times": {"this_calculation": ["VASP, SCAN single point, 3 runs (12 atoms): from 2.2 min (108 k-points) to 2.4 min (45 k-points, spin-polarised, light settings) on 4 vCPUs (AMD EPYC), summing to 6.8 min.", "The learned potential PET-OMat, finite-difference Hessian to precondition DFT's relaxation, 2 runs (12 atoms): 7 to 8 s each on 4 vCPUs (Intel Xeon).", "VASP, SCAN relaxation, 2 runs (12 atoms): 3.9 min (45 k-points, 3 steps) and 4.8 min (24 k-points, 4 steps) on 4 vCPUs (AMD EPYC).", "VASP, SCAN single point with band energies (12 atoms, 54 k-points, bands at 119 k-points): 6.0 min on 4 vCPUs (AMD EPYC).", "Together these used 87 vCPU-minutes."]}}